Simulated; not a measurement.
{"formula": "Zr3TiN4", "space_group": "R-3m", "property": "band gap", "method": {"name": "HSE06, without phonons or spin–orbit coupling", "program": "dft", "known_error": "In our tests HSE06 closed several narrow gaps, of up to 0.3 eV, and an optical one of 0.75 eV. A zero can also be false where the real crystal has a lower symmetry."}, "notes": ["The calculation keeps the crystal's symmetry, so it could miss a gap that needs orbitals or charges to order, or atoms to pair."], "values": {"band_gap_eV": 0.0}, "structure": {"cell": {"a": 3.188, "c": 31.149}, "sites": [["Zr", "3a", 0, 0, 0], ["Zr", "6c", 0, 0, 0.2471], ["Ti", "3b", 0, 0, 0.5], ["N", "6c", 0, 0, 0.1288], ["N", "6c", 0, 0, 0.3766]], "relaxed_in": "r²SCAN", "starting_structure": "a calculated one from the Alexandria database"}, "ground_state": {"method": "r²SCAN", "program": "dft", "energy_above_hull_meV_per_atom": 48, "band_gap_eV": 0.0, "magnetic_order": "none"}, "run_times": {"this_property": ["HSE06 single point with band energies (8 atoms, 169 k-points, bands at 11 k-points): 3.8 min on 16 vCPUs (AMD EPYC).", "HSE06 single point (8 atoms, 169 k-points): 27 s on 16 vCPUs (AMD EPYC).", "Together these used 68 vCPU-minutes."]}}